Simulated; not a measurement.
{"formula": "SrRuO3", "space_group": "Pnma", "property": "dilute substitutional solute", "of": {"solute": "Sb"}, "method": {"name": "r²SCAN supercell, relaxed in a fixed cell and corrected for its strain", "program": "dft", "known_error": "In pure non-magnetic metals, plain r²SCAN missed 22 measured heats of solution by 0.13 eV on average and up to 0.5, 32 changes of volume by 0.6 Å³ and up to 3.8, with transition metals' the worst, and 18 bindings with a vacancy by 0.07 eV and up to 0.2, and all three heats at saturation were 0.3 to 0.7 eV too high; no compound was checked; no magnet was checked in this functional."}, "notes": ["One atom of Sb took the place of one of Ru or Sr or O in a ferromagnetic supercell of 80 atoms that repeats every 11.1 Å, and the atoms were relaxed in the fixed cell. Each of four unlike sites was calculated.", "No site between the atoms was calculated. Each relaxation kept its starting symmetry, so a lower form with less would have been missed. Zero-point motion and the entropy of vibrations are left out.", "An element's sites are numbered in the order in which the structure lists them.", "The remaining notes are on the crystal's structure and ground state.", "Without a U, r²SCAN can turn an insulating oxide or halide with moments into a metal.", "r²SCAN can give a metal moments that are too large, or that the real one lacks, and can choose the wrong order."], "caution": "The crystal's structure or ground state is in some doubt; see the notes after the results.", "values": {"replaces": "Ru", "heat_of_solution_from_its_element_eV": -2.23, "chemical_potential_of_the_replaced_atom_for_that_heat_from_its_element_eV": -1.27, "heat_of_solution_at_saturation_eV": 0.63, "change_of_volume_Å3_per_solute_atom": 4.7}, "structure": {"cell": {"a": 5.544, "b": 7.846, "c": 5.579}, "sites": [["Sr", "4c", 0.0231, 0.25, 0.4966], ["Ru", "4a", 0, 0, 0], ["O", "4c", 0.4957, 0.25, 0.5564], ["O", "8d", 0.2208, 0.5294, 0.721]], "relaxed_in": "r²SCAN", "starting_structure": "a calculated one from the Materials Project"}, "ground_state": {"method": "r²SCAN", "program": "dft", "energy_above_hull_meV_per_atom": 0, "magnetic_order": "ferromagnetic"}, "notes_on_the_results": {"notes": ["Its heat of solution on Ru is −2.23 eV, counted from rhombohedral Sb (space group R-3m), so dissolving it gives off heat. That is for the growth of the host that favours the solute most, with a chemical potential, counted from the element at 0 K, of −1.27 eV for Ru, in equilibrium with solid Sr₅Ru₄O₁₅ (structure by analogy). It would be 0.10 eV on Sr, 6.53 eV on O2 and 6.65 eV on O1, in the growth that favours each. So those differences aren't site preferences. In a growth in which the host is poorest in Ru, the Sb prefers the site of Ru to that of Sr by 2.32 eV. In a growth in which the host is poorest in Sr, the Sb prefers the site of Ru to that of Sr by 2.32 eV. In a growth in which the host is poorest in O, the Sb prefers the site of Ru to that of Sr by 2.27 eV. At saturation the heat on Ru is 0.63 eV, with chemical potentials, counted from the elements at 0 K, of −1.59 eV for Sb and 0.00 eV for Ru, in equilibrium with elemental Ru, solid Sr₄Ru₃O₁₀ from the Materials Project and solid Sr₂Sb₂O₇ from the Materials Project. The higher that is, the less dissolves.", "Relaxing moves the nearest atoms: 6 O by 0.02 Å inwards on average. By the cell's stress and the host's bulk modulus, each atom of Sb would swell the crystal by 4.7 Å³, or 39% of a mean atom's volume. The Sb has next to no moment. It changes the crystal's net moment by −3.00 μB.", "The remaining notes are on the crystal's structure and ground state.", "The ground state leaves out spin–orbit coupling, which is strong on Ru, and can change or remove the moments, and with them the order and any gap."]}, "run_times": {"this_property": ["Choice of a supercell: 3 s on 16 vCPUs (AMD EPYC).", "r²SCAN single point (20 atoms, 576 k-points, spin-polarised): 87 s on 4 vCPUs (Intel Xeon 6975P-C).", "r²SCAN single point, 5 runs (spin-polarised): from 32 s (20 atoms, 576 k-points) to 9.3 min (80 atoms, 144 k-points) on 16 vCPUs (AMD EPYC), summing to 24 min.", "r²SCAN single point (80 atoms, 144 k-points, spin-polarised): 7.4 min on 32 vCPUs (AMD EPYC).", "r²SCAN relaxation in a fixed cell, 8 runs (80 atoms, 16 k-points, spin-polarised): from 87 s (4 steps) to 4.6 min (11 steps) on 16 vCPUs (AMD EPYC), summing to 22 min.", "Together these used 16 vCPU-hours.", "Its runs, timed or not, include those on the perfect crystal, but not any shared ones behind its elements' energies and its competing phases."]}}